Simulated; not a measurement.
{"formula": "Rb3Sc2Cl9", "space_group": "R-3c", "property": "Bader charges", "method": {"name": "r²SCAN+rVV10, with Bader's analysis of the density", "program": "our DFT code", "known_error": "In our tests on over 100 crystals, our DFT code's and VASP's mean charges of an element differed by 0.01 e in the median, and by about 0.3 e at most, in perchlorates, where our DFT code's match a calculation with all the electrons."}, "notes": ["A Bader charge is not an oxidation state: in a salt it's usually smaller, and in an alloy it also counts how the atoms share the space.", "Our own script averages the atoms' charges, and gives any maximum of the density on a bond between two like atoms of a non-metal or metalloid to those atoms.", "The remaining notes are on the crystal's structure and ground state.", "The gap of a halide in r²SCAN+rVV10 is typically 25 to 35% too narrow, by our tests."], "values": {"mean_charges_e": {"Rb": 0.89, "Sc": 1.99, "Cl": -0.74}, "mean_basin_volumes_Å3": {"Rb": 27.8, "Sc": 9.6, "Cl": 31.0}}, "structure": {"cell": {"a": 12.278, "c": 17.531}, "sites": [["Rb", "18e", 0.3388, 0, 0.25], ["Sc", "12c", 0, 0, 0.1509], ["Cl", "18e", 0.8431, 0, 0.25], ["Cl", "36f", 0.005, 0.1746, 0.4131]], "relaxed_in": "r²SCAN+rVV10", "starting_structure": "a calculated one from the Materials Cloud three-dimensional crystals database, as copied in the data set Massive Atomic Diversity"}, "ground_state": {"method": "r²SCAN+rVV10", "program": "our DFT code", "energy_above_hull_meV_per_atom": 0, "magnetic_order": "none"}, "run_times": {"this_property": ["Our DFT code, r²SCAN+rVV10 single point with Bader charges (28 atoms, 54 k-points): 20 s on 16 vCPUs (AMD EPYC)."]}}